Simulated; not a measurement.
{"formula": "Cr2(CN2)3", "space_group": "R-3c", "property": "relaxed structure and formation energy", "method": {"name": "r²SCAN", "program": "dft", "known_error": "On compounds other than oxides and halides in our tests, it missed measured formation enthalpies by 0.06 eV per atom and volumes by 1.6% on average. Its competing phases and elements may have used any of our builds. Put on one zero, their energies agreed within 0.13 meV per atom in nine of ten, but about one magnetic run in fifty ended in another state."}, "notes": ["A learned potential took the relaxation's first steps, and DFT finished it. No distortion of lower symmetry was looked for, except any that an order of spins or orbitals brings, so the crystal may be unstable against one.", "The hull is built from a list of measured and predicted phases of these elements, in the same method. Most of those were relaxed by a learned potential and then loosely by DFT, which in a few left the potential's cell as it was.", "In our tests the cohesive energies of 22 transition metals missed by 0.4 eV per atom on average, and a compound carries its elements' errors in proportion.", "Our list of phases has no other structure of this formula, so none was compared.", "r²SCAN can choose the wrong magnetic order, or give one to a crystal that really has none."], "caution": "Some of these results are doubtful; see the notes after them.", "structure": {"cell": {"a": 5.497, "c": 27.957}, "sites": [["Cr", "12c", 0, 0, 0.1652], ["C", "18e", 0.3165, 0, 0.25], ["N", "36f", 0.0018, 0.3811, 0.5405]], "relaxed_in": "r²SCAN", "before_relaxation": {"source": "a calculated one from the Materials Project", "space_group": "R-3c", "cell": {"a": 5.529, "c": 28.17}, "sites": [["Cr", "12c", 0, 0, 0.165], ["C", "18e", 0.3174, 0, 0.25], ["N", "36f", 0.0028, 0.3825, 0.5405]]}}, "values": {"formation_energy_eV_per_atom": -0.268, "energy_above_hull_meV_per_atom": 51, "cohesive_energy_eV_per_atom": 5.59, "band_gap_eV": 1.85, "gap_is_direct": false, "least_direct_gap_eV": 1.96, "density_g_per_cm3": 3.05, "volume_Å3_per_atom": 11.09, "magnetic_order": "ferromagnetic", "kind_of_order_is_decided_in_this_method": true, "net_moment_μB_per_formula_unit": 6.0, "dimensions_of_bonding": 3, "is_polar": false, "nearest_neighbours_Å": {"C–N": 1.22, "Cr–N": 2.03}, "neighbours": {"Cr": "6 N (3 at 2.03 and 3 at 2.09 Å) [CrN₆ octahedron, angles 79 to 97°]", "C": "2 N at 1.22 Å (177° apart)", "N": "1 C at 1.22 Å and 2 Cr at 2.03 and 2.09 Å"}, "shortest_distances_of_other_pairs_Å": {"Cr–Cr": 3.17}, "lowest_mixture_of_other_formulas": [{"formula": "N2", "space_group": "Pa-3", "share_of_atoms": 0.364, "formation_energy_eV_per_atom": -0.016, "structure_is_from": "the Materials Project"}, {"formula": "CrN", "space_group": "Fm-3m", "share_of_atoms": 0.364, "formation_energy_eV_per_atom": -0.862, "structure_is_from": "the Materials Project"}, {"formula": "C", "share_of_atoms": 0.273}], "energy_above_that_mixture_meV_per_atom": 51}, "notes_on_the_results": {"notes": ["Through its 6 N, Cr shares edges with 3 Cr. That count leaves out C.", "The formation energy is relative to antiferromagnetic bcc Cr, graphite and N₂ molecules.", "The relaxed crystal is itself among the listed phases, one from the Materials Project, and the Materials Project or the COD lists a sample in its space group.", "The band gap is indirect, from a point near k = (0.42, 0, 0.3) to Γ. Both edges of the gap belong to the majority spin. The least direct gap within one spin lies at a point near k = (0.25, 0.04, 0.08). Here k is in the reciprocal axes of the conventional cell.", "Without a U, the gap in r²SCAN of a compound with moments on an open d shell can be several times too narrow."]}, "run_times": {"relaxation_and_ground_state": ["The learned potential PET-OMat, first guess at the structure, which DFT may not use (22 atoms): 8 s on 4 vCPUs (AMD EPYC).", "r²SCAN single point, 10 runs (22 atoms): from 7 s (49 k-points, light settings) to 38 s (200 k-points, spin-polarised) on 4 vCPUs, summing to 2.5 min.", "r²SCAN single point, 6 runs (spin-polarised): from 10 s (44 atoms, 32 k-points, light settings) to 29 s (44 atoms, 100 k-points) on 16 vCPUs (AMD EPYC), summing to 96 s.", "r²SCAN relaxation (22 atoms, 32 k-points, spin-polarised, 5 steps): 10 s on 4 vCPUs (AMD EPYC 9R45).", "r²SCAN relaxation (44 atoms, 24 k-points, spin-polarised, 5 steps): 19 s on 16 vCPUs (AMD EPYC).", "r²SCAN single point with band energies, 4 runs (22 atoms, 200 k-points, spin-polarised): from 19 s (bands at 15 k-points) to 97 s (bands at 30 k-points) on 4 vCPUs, summing to 2.9 min.", "Together these used 53 vCPU-minutes."]}}